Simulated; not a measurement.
{"formula": "CsMoO2(NO3)3", "space_group": "C2", "property": "surface energy and band edges", "of": {"face": "(1 1 0)", "terminations": ["O, with N at 1.10 Å, O at 1.40 Å, Cs (out of CsO) at 1.59 Å and O at 2.10 Å beneath it as cut", "O (out of CsO), with O at 0.72 Å, N at 0.96 Å, O at 1.17 Å, O at 1.50 Å and MoO3N at 2.13 Å beneath it as cut"]}, "method": {"name": "r²SCAN on a slab", "program": "dft"}, "notes": ["The cut isn't flat, but goes round some atoms.", "The cut breaks 11.0 Cs–O (3.29 to 3.59 Å) bonds per nm², for the two new faces together.", "The slab's two sides differ, so its energy and stress are their means, and any pair of numbers is in the order of the terminations.", "The slab is bare and stoichiometric. A learned potential (PET-OMat) chose its cut.", "The remaining notes are on the crystal's structure and ground state.", "In a wide-gap oxide of Ti, V, Nb, Ta, Mo or W, the gap in r²SCAN is typically 0 to 15% below the measured edge of absorption, by our tests."], "caution": "Some of these results are doubtful; see the notes after them.", "values": {"mean_surface_energy_J_per_m2": null, "ionisation_energy_eV": null, "electron_affinity_eV": null}, "structure": {"cell": {"a": 13.052, "b": 8.397, "c": 10.012, "beta": 114.56}, "sites": [["Cs", "2a", 0, 0, 0], ["Cs", "2b", 0, 0.3918, 0.5], ["Mo", "4c", 0.1951, 0.8877, 0.7113], ["N", "4c", 0.1243, 0.5866, 0.2161], ["N", "4c", 0.1535, 0.0261, 0.4169], ["N", "4c", 0.1765, 0.3521, 0.958], ["O", "4c", 0.0386, 0.6616, 0.1844], ["O", "4c", 0.0938, 0.2954, 0.8605], ["O", "4c", 0.0919, 0.9415, 0.7615], ["O", "4c", 0.115, 0.1327, 0.3281], ["O", "4c", 0.1363, 0.0444, 0.5402], ["O", "4c", 0.1458, 0.4621, 0.2998], ["O", "4c", 0.1543, 0.7141, 0.6192], ["O", "4c", 0.1939, 0.2998, 0.0955], ["O", "4c", 0.1997, 0.6189, 0.1718], ["O", "4c", 0.2029, 0.9084, 0.4047], ["O", "4c", 0.2422, 0.4457, 0.9457]], "relaxed_in": "r²SCAN", "starting_structure": "a calculated one from the Materials Project", "slab": {"atoms": 96, "thickness_A": 20.6, "surface_cell": {"a": 7.76, "b": 10.01, "gamma": 110.5}}}, "ground_state": {"method": "r²SCAN", "program": "dft", "energy_above_hull_meV_per_atom": 0, "magnetic_order": "none"}, "notes_on_the_results": {"notes": ["As cut, the slab has an electric field inside, from a polar cut or from charge that passes between its sides, and it wasn't relaxed. Another termination of this face needn't have one. Such a field tilts a slab's levels, and makes its energy depend on its thickness. So its figures are unreliable, and none is given as a value."], "on_the_method": {"known_error": "None applies, since it gives no value."}}, "run_times": {"this_property": ["The learned potential PET-OMat, first guess at the structure, which DFT may not use (32 atoms): 32 s on 4 vCPUs (AMD EPYC).", "The learned potential PET-OMat, screening and relaxations of candidate slabs, 6 runs (at most 128 atoms): from 3.7 min (1 face) to 16 min (13 faces) on 16 vCPUs, summing to 49 min.", "r²SCAN single point, 16 runs: from 12 s (32 atoms, 36 k-points) to 10 min (192 atoms, 21 k-points, cell with vacuum) on 16 vCPUs (AMD EPYC), summing to 34 min.", "r²SCAN single point, 3 runs (32 atoms): from 21 s (24 k-points) to 29 s (30 k-points) on 4 vCPUs (AMD EPYC), summing to 76 s.", "r²SCAN relaxation in a fixed cell, 2 runs (4 k-points, cell with vacuum): 95 s (96 atoms, 10 steps) and 2.6 min (160 atoms, 9 steps) on 16 vCPUs (AMD EPYC).", "r²SCAN single point with band energies (160 atoms, 6 k-points, bands at 14 k-points, cell with vacuum): 3.2 min on 16 vCPUs (AMD EPYC).", "r²SCAN single point with band energies, 2 runs (32 atoms, bands at 1 k-point): 16 s (12 k-points) and 20 s (18 k-points) on 4 vCPUs (AMD EPYC).", "HSE06 single point with band energies (32 atoms, 12 k-points, bands at 2 k-points): 27 s on 16 vCPUs (AMD EPYC).", "HSE06 single point (96 atoms, 2 k-points, cell with vacuum): 89 s on 16 vCPUs (AMD EPYC).", "Together these used 25 vCPU-hours.", "These runs were for 7 cuts of its faces together."]}}